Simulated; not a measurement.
{"formula": "Hf5Rh3", "space_group": "P4/mmm", "property": "electric field gradients and quadrupole couplings", "method": {"name": "r²SCAN", "program": "dft", "known_error": "In our tests on 74 crystals, 83 quadrupole couplings of various elements lay typically 10% from the measured ones, and within 25% four times in five, though small ones can be far off."}, "notes": ["The gradients are for atoms at rest. Vzz is the tensor's principal value of largest size. A coupling is the size of eQVzz/h, for the isotope's tabulated quadrupole moment Q (Stone, IAEA, INDC(NDS)-0833, 2021). A site's number counts its element's sites in the structure's order.", "Spin–orbit coupling is left out, which can move the gradients at and beside Hf. In our tests it moved some heavy elements' by next to nothing, and Bi's in Bi₂Se₃ by over half."], "caution": "Some of these results are doubtful; see the notes after them.", "structure": {"cell": {"a": 3.265, "c": 13.723}, "sites": [["Hf", "1a", 0, 0, 0], ["Hf", "2g", 0, 0, 0.2363], ["Hf", "2h", 0.5, 0.5, 0.3813], ["Rh", "1b", 0, 0, 0.5], ["Rh", "2h", 0.5, 0.5, 0.1125]], "relaxed_in": "r²SCAN", "starting_structure": "a calculated one from the Alexandria database"}, "values": {"sites": {"Hf1": {"Vzz_1e21_V_per_m2": 4.02, "asymmetry": 0.0, "Vzz_axis": "along c", "isotope": "177Hf", "quadrupole_coupling_size_MHz": 328, "highest_NQR_line_MHz": 70.3}, "Hf2": {"Vzz_1e21_V_per_m2": 10.3, "asymmetry": 0.0, "Vzz_axis": "along c", "isotope": "177Hf", "quadrupole_coupling_size_MHz": 843, "highest_NQR_line_MHz": 181}, "Hf3": {"Vzz_1e21_V_per_m2": 9.16, "asymmetry": 0.0, "Vzz_axis": "along c", "isotope": "177Hf", "quadrupole_coupling_size_MHz": 747, "highest_NQR_line_MHz": 160}, "Rh1": {"Vzz_1e21_V_per_m2": -2.26, "asymmetry": 0.0}, "Rh2": {"Vzz_1e21_V_per_m2": -3.05, "asymmetry": 0.0}}}, "ground_state": {"method": "r²SCAN", "program": "dft", "energy_above_hull_meV_per_atom": 5, "magnetic_order": "none"}, "notes_on_the_results": {"notes": ["At Rh1 and Rh2, a coarser mesh of k-points may change the gradient by up to a quarter, or by 0.04 × 10²¹ V/m² where it is small."]}, "run_times": {"this_property": ["r²SCAN single point with electric field gradients (8 atoms, 2,592 k-points): 24 s on 16 vCPUs (AMD EPYC).", "r²SCAN single point with electric field gradients (8 atoms, 1,350 k-points): 44 s on 4 vCPUs (AMD EPYC).", "Together these used 9.3 vCPU-minutes."]}}